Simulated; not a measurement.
{"formula": "C5H9N2NaO6", "space_group": "P-1", "property": "electric field gradients and quadrupole couplings", "method": {"name": "r²SCAN+rVV10", "program": "dft", "known_error": "In our tests on 74 crystals, 83 quadrupole couplings of various elements lay typically 10% from the measured ones, and within 25% four times in five, though small ones can be far off."}, "notes": ["The gradients are for atoms at rest. Vzz is the tensor's principal value of largest size. A coupling is the size of eQVzz/h, for the isotope's tabulated quadrupole moment Q (Stone, IAEA, INDC(NDS)-0833, 2021). A site's number counts its element's sites in the structure's order.", "Our tests had no ²H, and no ¹⁴N in a molecule. Where water or a CH₃, NH₃ or NH₄ group turns, a measured coupling is an average, and can be far smaller.", "The remaining notes are on the crystal's structure and ground state.", "The gap in r²SCAN+rVV10 is typically 20 to 30% too narrow, by our tests."], "caution": "Some of these results are doubtful; see the notes after them.", "structure": {"cell": {"a": 6.319, "b": 6.742, "c": 10.869, "alpha": 74.98, "beta": 77.78, "gamma": 77.07}, "sites": [["Na", "2i", 0.2432, 0.0985, 0.4498], ["C", "2i", 0.2557, 0.35, 0.9231], ["C", "2i", 0.3006, 0.7751, 0.0858], ["C", "2i", 0.3329, 0.2779, 0.038], ["C", "2i", 0.404, 0.3618, 0.803], ["C", "2i", 0.4385, 0.7835, 0.9669], ["O", "2i", 0.0325, 0.9239, 0.3659], ["O", "2i", 0.0913, 0.4006, 0.3214], ["O", "2i", 0.1402, 0.8794, 0.863], ["O", "2i", 0.3373, 0.4336, 0.6953], ["O", "2i", 0.4747, 0.7681, 0.5003], ["O", "2i", 0.4645, 0.8866, 0.747], ["N", "2i", 0.3444, 0.854, 0.8526], ["N", "2i", 0.374, 0.7069, 0.197], ["H", "2i", 0.0373, -0.0054, 0.7076], ["H", "2i", 0.0621, 0.5313, 0.6822], ["H", "2i", 0.0818, 0.4039, 0.9198], ["H", "2i", 0.1248, 0.8295, 0.089], ["H", "2i", 0.1539, 0.828, 0.3286], ["H", "2i", 0.1758, 0.5123, 0.2988], ["H", "2i", 0.2251, 0.2723, 0.1305], ["H", "2i", 0.4272, 0.6588, 0.5724], ["H", "2i", 0.466, 0.3017, 0.5717]], "relaxed_in": "r²SCAN+rVV10", "starting_structure": "a measured one from the Crystallography Open Database"}, "values": {"sites": {"Na": {"Vzz_1e21_V_per_m2": 0.92, "asymmetry": 0.58, "Vzz_axis": "at 76° to its shortest bond (to O)", "isotope": "23Na", "quadrupole_coupling_size_MHz": 2.31, "highest_NQR_line_MHz": 1.22}, "C1": {"Vzz_1e21_V_per_m2": 2.02, "asymmetry": 0.39}, "C2": {"Vzz_1e21_V_per_m2": 3.76, "asymmetry": 0.46}, "C3": {"Vzz_1e21_V_per_m2": 4.03, "asymmetry": 0.32}, "C4": {"Vzz_1e21_V_per_m2": 3.24, "asymmetry": 0.51}, "C5": {"Vzz_1e21_V_per_m2": 2.81, "asymmetry": 0.6}, "O1": {"Vzz_1e21_V_per_m2": -13.9, "asymmetry": 0.82, "isotope": "17O", "quadrupole_coupling_size_MHz": 8.62, "highest_NQR_line_MHz": 2.35}, "O2": {"Vzz_1e21_V_per_m2": -13.7, "asymmetry": 0.86, "isotope": "17O", "quadrupole_coupling_size_MHz": 8.46, "highest_NQR_line_MHz": 2.29}, "O3": {"Vzz_1e21_V_per_m2": -20.2, "asymmetry": 0.98, "isotope": "17O", "quadrupole_coupling_size_MHz": 12.5, "highest_NQR_line_MHz": 3.32}, "O4": {"Vzz_1e21_V_per_m2": -13.1, "asymmetry": 0.68, "isotope": "17O", "quadrupole_coupling_size_MHz": 8.1, "highest_NQR_line_MHz": 2.26}, "O5": {"Vzz_1e21_V_per_m2": -13.3, "asymmetry": 0.86, "isotope": "17O", "quadrupole_coupling_size_MHz": 8.25, "highest_NQR_line_MHz": 2.24}, "O6": {"Vzz_1e21_V_per_m2": -21.7, "asymmetry": 0.77, "isotope": "17O", "quadrupole_coupling_size_MHz": 13.5, "highest_NQR_line_MHz": 3.69}, "N1": {"Vzz_1e21_V_per_m2": -2.34, "asymmetry": 0.52, "isotope": "14N", "quadrupole_coupling_size_MHz": 1.16, "highest_NQR_line_MHz": 1.02}, "N2": {"Vzz_1e21_V_per_m2": -7.46, "asymmetry": 0.04, "isotope": "14N", "quadrupole_coupling_size_MHz": 3.69, "highest_NQR_line_MHz": 2.8}, "H1": {"Vzz_1e21_V_per_m2": 3.72, "asymmetry": 0.13, "isotope": "2H", "quadrupole_coupling_size_MHz": 0.257, "highest_NQR_line_MHz": 0.202}, "H2": {"Vzz_1e21_V_per_m2": 3.4, "asymmetry": 0.13, "isotope": "2H", "quadrupole_coupling_size_MHz": 0.235, "highest_NQR_line_MHz": 0.184}, "H3": {"Vzz_1e21_V_per_m2": 2.9, "asymmetry": 0.06, "isotope": "2H", "quadrupole_coupling_size_MHz": 0.201, "highest_NQR_line_MHz": 0.154}, "H4": {"Vzz_1e21_V_per_m2": 2.72, "asymmetry": 0.05, "isotope": "2H", "quadrupole_coupling_size_MHz": 0.188, "highest_NQR_line_MHz": 0.143}, "H5": {"Vzz_1e21_V_per_m2": 3.65, "asymmetry": 0.12, "isotope": "2H", "quadrupole_coupling_size_MHz": 0.252, "highest_NQR_line_MHz": 0.197}, "H6": {"Vzz_1e21_V_per_m2": 3.94, "asymmetry": 0.12, "isotope": "2H", "quadrupole_coupling_size_MHz": 0.272, "highest_NQR_line_MHz": 0.212}, "H7": {"Vzz_1e21_V_per_m2": 2.66, "asymmetry": 0.03, "isotope": "2H", "quadrupole_coupling_size_MHz": 0.184, "highest_NQR_line_MHz": 0.139}, "H8": {"Vzz_1e21_V_per_m2": 3.74, "asymmetry": 0.12, "isotope": "2H", "quadrupole_coupling_size_MHz": 0.259, "highest_NQR_line_MHz": 0.202}, "H9": {"Vzz_1e21_V_per_m2": 3.43, "asymmetry": 0.13, "isotope": "2H", "quadrupole_coupling_size_MHz": 0.237, "highest_NQR_line_MHz": 0.185}}}, "ground_state": {"method": "r²SCAN+rVV10", "program": "dft", "energy_above_hull_meV_per_atom": 273, "magnetic_order": "none"}, "notes_on_the_results": {"notes": ["Where the asymmetry is near 1, Vzz's sign and axis say little.", "The remaining notes are on the crystal's structure and ground state.", "Its volume ends 6% smaller than in the measured structure from which it began. The calculation leaves out thermal and zero-point expansion."]}, "run_times": {"this_property": ["r²SCAN+rVV10 single point with electric field gradients (46 atoms, 108 k-points): 24 s on 16 vCPUs (AMD EPYC)."]}}